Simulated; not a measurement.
{"series": "Guests making the same hops into vacancies of amorphous Ru₅₀Ti₅₀, in which only the guest changes", "guest": "Hf", "host": "amorphous Ru₅₀Ti₅₀", "what": "One Hf atom on a site of Ru or Ti, hopping into a vacancy of that site's element beside it. A real glass needn't diffuse by vacancies, which can close up, above all when it's warm.", "method": "Plane-wave PAW DFT in our DFT code, in neutral cells at the host's own lattice, with a Gaussian smearing of 0.1 eV and no vibrational terms. r²SCAN relaxed the atoms to about 0.025 eV/Å, and ran climbing-image elastic bands to 0.06, at the one k-point (¼, ¼, ¼) and without the program's default test that a top has only one unstable direction. Its energies are single points with a search for lower electronic states, on a shifted 2×2×2 mesh, with a smooth cutoff centred on 510 eV, and are extrapolated to no smearing. PBEsol and RPBE have the same structures, scaled to the host's volume in that functional, with no relaxation or search of their own, so a very low barrier can come out negative. They start from r²SCAN's state, or for a foreign guest from V to Ni afresh, with a moment on it.", "search": "The learned potential PET-MAD-S 1.6 tried 24 random vacancies, each with up to three of its nearest like atoms. 20 stayed open at both ends of a hop with a barrier, and each took its easiest such hop. r²SCAN ran 12 of them for the host's own atom, and these are among those that it confirmed. So they aren't a fair sample of all its sites, and probably favour that atom over a guest. A guest starts from that atom's band. The potential also relaxed three bowed paths for it, and r²SCAN ran the lowest that went another way, if that was about as low. Other neighbours' hops, and the vacancy's way back round the guest, weren't tried.", "definitions": "The substitution energy is that of exchanging a host atom for the guest, with both elements as reservoirs. It and the binding count from any lower state to which the host relaxed once its atom was put back (host_settled_by_eV). A vacancy's formation energy is against its own element too. The binding is positive where the guest makes the vacancy cheaper to form. The barrier is the path's top over its start. The activation over the host's own atom is the guest's barrier, less that atom's on the same hop and less the binding. An element's reference is its crystal, relaxed in each functional: hexagonal close-packed Hf; hexagonal close-packed Ru; hexagonal close-packed Ti. A rate is (kT/h) exp(−barrier/kT), with that prefactor assumed, for a guest that is already at the start. It ignores the hop back, and so is no rate of diffusion. Neighbours lie within 0.45 Å of the sum of the two covalent radii. Charges and volumes are Bader's, and are null where the program warned of unstable basins at or beside the guest, and for Be, whose charges proved erratic. Moments are Hirshfeld's, and in a host that is otherwise no magnet a small one on the cell alone may be an artefact. atoms_near lists those within 3.6 Å of the guest, by their x, y and z from it in Å. band is at the one k-point, and gives each image's distance of the guest from its start in Å, and its energy in eV. Of the other bands, an unfinished one was usually stopped as too high, so its top is no saddle, and one to no well ends under 0.05 eV below its top. band's_warnings are the program's own codes. estimated_change_at_a_relaxed_volume_eV comes from the pressures and the bulk modulus, and isn't included in any value.", "lab_check": "This missed its check. In 14 cases in glasses of metals alone, changes between guests in the main method's mean activation over the host's own atom were set against those in measured activation energies of diffusion (Hahn et al., 1987; Dörner and Mehrer, 1991; Sharma et al., 1994; Faupel et al., 2003). They were off by a mean of 0.28 eV, or 99% of their measured size, and 3 of the 6 over 0.3 eV had the right sign. No barrier, binding, substitution energy or vacancy's energy was checked by itself.", "known_errors": "Sites differ, and one guest's barriers in one host scatter by a median 60% of their mean. A missed path leaves a barrier too high. Twice as many bowed paths from another seed moved 48 barriers by a mean of 0.000 eV (0.0% of their mean size). Going from the one k-point to the mesh moved 1309 barriers of voids and vacancies by a mean of 0.05 eV (5% of their mean size), and a 3×3×3 mesh then moved 16 voids' barriers by a mean of 0.02 eV (1% of their mean size). VASP's r²SCAN, on the same structures, differed from 23 barriers by a mean of 0.005 eV (0.5% of their mean size). The test of a top's order left 13 voids' barriers unchanged, 12 of them in metallic glasses. Three more, in trial cells of nitrides, gave no comparison, as the repeat found a lower start. No larger cell was tried.", "the_host": {"cells": "3 periodic cells with no surface, chosen from four or five for a low energy and no strong Bragg peak, though so small a cell can be partly ordered or demixed. Learned potentials quenched them from the melt (NEP89, under 1 GPa, at about 100 K/ps; PET-MAD-S 1.6 at about 100 and 2000 K/ps). The learned PET-MAD-S 1.6 annealed each briefly and kept whichever of 510 or more local disturbances, swaps of unlike atoms among them, lowered it, and r²SCAN relaxed it to about zero stress. Such a glass can still settle further, and a deposited film can be more porous, less pure or crystalline.", "atoms_in_a_cell": {"Ru": 50, "Ti": 50}, "in_r²SCAN_without_spin": {"density_g_cm3": 8.17, "one_cell's_rough_bulk_modulus_GPa": 200, "states_at_the_Fermi_level_per_eV_and_atom": 0.7, "mean_Bader_charges_e": {"Ru": -1.29, "Ti": 1.29}}}, "over_the_hops": {"on_Ru_sites": {"substitution_energy_eV": {"count": 3, "mean": {"r²SCAN": 0.63, "PBEsol": 0.54, "RPBE": 0.57}, "r²SCAN's_range": [-0.37, 1.33], "r²SCAN's_standard_error": 0.52, "methods'_agreement_beyond_0.05_eV": {"on_each_member's_sign": {"agree": 3, "disagree": 0}, "on_each_pair's_order": {"agree": 3, "disagree": 0}}}, "binding_to_the_vacancy_eV": {"count": 2, "mean": {"PBEsol": -0.17, "RPBE": -0.21}, "r²SCAN's_range": [-0.37, -0.08], "r²SCAN's_standard_error": 0.14, "methods'_agreement_beyond_0.05_eV": {"on_each_member's_sign": {"agree": 2, "disagree": 0}, "on_each_pair's_order": {"agree": 1, "disagree": 0}}}, "barrier_eV": {"count": 2, "mean": {"r²SCAN": 0.36, "PBEsol": 0.3, "RPBE": 0.32}, "r²SCAN's_range": [0.31, 0.41], "r²SCAN's_standard_error": 0.05, "methods'_agreement_beyond_0.05_eV": {"on_each_member's_sign": {"agree": 2, "disagree": 0}, "on_each_pair's_order": {"agree": 0, "disagree": 1}}}, "activation_over_the_host's_own_atom_eV": {"count": 2, "mean": {"PBEsol": -0.2, "RPBE": -0.14}, "r²SCAN's_range": [-0.07], "r²SCAN's_standard_error": 0.08, "methods'_agreement_beyond_0.05_eV": {"on_each_member's_sign": {"agree": 1, "disagree": 0, "too_close_to_tell": 1}, "on_each_pair's_order": {"agree": 1, "disagree": 0}}}}, "on_Ti_sites": {"substitution_energy_eV": {"count": 1, "mean": {"r²SCAN": 0.31, "PBEsol": 0.33, "RPBE": 0.29}, "methods'_agreement_beyond_0.05_eV": {"on_each_member's_sign": {"agree": 1, "disagree": 0}}}, "binding_to_the_vacancy_eV": {"count": 1, "mean": {"r²SCAN": -0.05, "PBEsol": -0.03, "RPBE": -0.04}, "methods'_agreement_beyond_0.05_eV": {"on_each_member's_sign": {"agree": 0, "disagree": 0, "too_close_to_tell": 1}}}, "barrier_eV": {"count": 1, "mean": {"r²SCAN": 0.5, "PBEsol": 0.49, "RPBE": 0.45}, "methods'_agreement_beyond_0.05_eV": {"on_each_member's_sign": {"agree": 1, "disagree": 0}}}, "activation_over_the_host's_own_atom_eV": {"count": 1, "mean": {"PBEsol": -0.42, "RPBE": -0.43}, "methods'_agreement_beyond_0.05_eV": {"on_each_member's_sign": {"agree": 1, "disagree": 0}}}}}, "hops": [{"hop": 1, "cell": 1, "between_sites_of": "Ru", "no_barrier": "From both sites the guest relaxed to within 1 Å of one place, so it makes no hop between them.", "no_binding": "The guest's places with and without the vacancy are 1.7 Å apart, so the difference between two sites might count as binding.", "doubts": ["At the start, the guest lies over 1 Å from its place in the hop of the host's own atom."], "substitution_energy_eV": {"r²SCAN": 0.93, "PBEsol": 0.83, "RPBE": 0.85}, "barrier_of_the_host's_own_atom_eV": {"r²SCAN": 0.7, "RPBE": 0.68}, "vacancy's_formation_energy_with_no_guest_eV": {"r²SCAN": 1.43, "PBEsol": 1.34, "RPBE": 1.22}, "in_r²SCAN": {"with_no_vacancy": {"distance_from_the_site_Å": 0.3, "neighbours": {"Ru": {"count": 6, "shortest_Å": 2.52, "mean_Å": 3.06}, "Ti": {"count": 9, "shortest_Å": 2.7, "mean_Å": 3.03}}, "charge_e": 0.57, "volume_Å³": 17.5, "moment_μB": 0.0}, "at_the_start": {"neighbours": {"Ru": {"count": 5, "shortest_Å": 2.5, "mean_Å": 2.91}, "Ti": {"count": 10, "shortest_Å": 2.84, "mean_Å": 3.21}}, "charge_e": 0.81, "volume_Å³": 18.1, "moment_μB": 0.0, "atoms_near": "Ru 1.46 -1.60 -1.25; Ru 2.26 1.25 -0.22; Ti 0.05 2.40 1.52; Ti -2.40 0.50 1.46; Ti -0.90 -2.75 -0.49; Ru 0.79 -2.26 1.79; Ti -2.67 -0.37 -1.48; Ru 1.94 0.35 2.40; Ti 2.90 -1.17 0.86; Ti -0.45 -1.20 -2.98; Ti 1.74 0.69 -2.70; Ru -1.99 -1.81 2.04; Ti -0.28 -0.50 3.40; Ti 0.28 3.31 -1.07"}}}, {"hop": 2, "cell": 1, "between_sites_of": "Ru", "doubts": ["Some of these results are doubtful; see the notes after them."], "barrier_eV": {"r²SCAN": 0.31, "PBEsol": 0.41, "RPBE": 0.35}, "end_over_start_eV": {"r²SCAN": 0.25, "PBEsol": 0.35, "RPBE": 0.3}, "substitution_energy_eV": {"r²SCAN": 1.33, "PBEsol": 1.17, "RPBE": 1.2}, "binding_to_the_vacancy_eV": {"r²SCAN": -0.37, "PBEsol": -0.27, "RPBE": -0.33}, "activation_over_the_host's_own_atom_eV": {"r²SCAN": -0.07, "PBEsol": -0.01, "RPBE": 0.01}, "barrier_of_the_host's_own_atom_eV": {"r²SCAN": 0.74, "PBEsol": 0.69, "RPBE": 0.67}, "vacancy's_formation_energy_with_no_guest_eV": {"r²SCAN": 1.45, "PBEsol": 1.38, "RPBE": 1.3}, "log10_of_the_hop's_rate_per_s": {"100 °C": {"r²SCAN": 8.8, "PBEsol": 7.4, "RPBE": 8.1, "spread": 1.4}, "400 °C": {"r²SCAN": 10.9, "PBEsol": 10.1, "RPBE": 10.5, "spread": 0.8}}, "in_r²SCAN": {"with_no_vacancy": {"distance_from_the_site_Å": 0.1, "neighbours": {"Ru": {"count": 5, "shortest_Å": 2.57, "mean_Å": 2.91}, "Ti": {"count": 7, "shortest_Å": 2.78, "mean_Å": 2.84}}, "charge_e": 0.53, "volume_Å³": 17.7, "moment_μB": 0.0}, "at_the_start": {"neighbours": {"Ru": {"count": 4, "shortest_Å": 2.87, "mean_Å": 3.18}, "Ti": {"count": 9, "shortest_Å": 2.68, "mean_Å": 2.99}}, "charge_e": 0.1, "volume_Å³": 21.7, "moment_μB": 0.0, "atoms_near": "Ti 2.68 0.00 0.02; Ti -1.64 2.03 0.86; Ti -2.39 -0.97 1.11; Ti 0.96 1.45 -2.26; Ru -0.59 -0.74 -2.71; Ti 0.73 -2.11 1.87; Ti -2.50 0.01 -1.62; Ti 0.49 -2.69 -1.20; Ru 1.96 2.39 -0.02; Ti -0.72 0.46 3.21; Ru -2.06 -2.45 -0.89; Ru 2.14 -1.00 -2.52; Ti 0.83 2.72 2.21"}, "at_the_top": {"neighbours": {"Ru": {"count": 2, "shortest_Å": 2.94, "mean_Å": 3.27}, "Ti": {"count": 11, "shortest_Å": 2.61, "mean_Å": 3.17}}, "charge_e": 0.02, "volume_Å³": 23.2, "moment_μB": 0.0, "atoms_near": "Ti 2.41 -0.02 -1.00; Ti -1.86 2.08 -0.11; Ti -2.76 -0.82 0.24; Ti -1.27 0.69 2.51; Ti 0.71 -2.61 1.09; Ru 1.47 2.41 -0.83; Ti 0.38 2.85 1.44; Ti 0.32 1.37 -2.89; Ti 0.05 -2.50 -2.10; Ru 3.02 1.40 1.34"}, "moving_most_across_the_top": "the guest", "at_the_end": {"neighbours": {"Ru": {"count": 4, "shortest_Å": 2.9, "mean_Å": 3.32}, "Ti": {"count": 10, "shortest_Å": 2.62, "mean_Å": 3.08}}, "charge_e": 0.12, "volume_Å³": 22.5, "moment_μB": 0.0}, "jump_Å": 1.32, "neighbours_left_behind": 4, "other_atoms_that_moved_over_1_Å": [], "band": [[0.0, 0.0], [0.1, 0.03], [0.3, 0.12], [0.5, 0.18], [0.8, 0.26], [1.0, 0.27], [1.3, 0.26]], "moved_with_spin": false, "rise_in_the_cell's_pressure_from_start_to_top_GPa": 0.26, "estimated_change_at_a_relaxed_volume_eV": {"barrier": 0.0}}, "notes_on_the_results": {"doubts": ["The end lies under 0.05 eV below the top, on the band or in the single points, so the guest may fall straight back."]}}, {"hop": 3, "cell": 2, "between_sites_of": "Ru", "barrier_eV": {"r²SCAN": 0.41, "PBEsol": 0.2, "RPBE": 0.28}, "end_over_start_eV": {"r²SCAN": 0.14, "PBEsol": 0.05, "RPBE": 0.08}, "substitution_energy_eV": {"r²SCAN": -0.37, "PBEsol": -0.37, "RPBE": -0.36}, "binding_to_the_vacancy_eV": {"r²SCAN": -0.08, "PBEsol": -0.07, "RPBE": -0.09}, "activation_over_the_host's_own_atom_eV": {"PBEsol": -0.39, "RPBE": -0.28}, "vacancy's_formation_energy_with_no_guest_eV": {"PBEsol": 1.84, "RPBE": 1.68}, "log10_of_the_hop's_rate_per_s": {"100 °C": {"r²SCAN": 7.3, "PBEsol": 10.2, "RPBE": 9.1, "spread": 2.9}, "400 °C": {"r²SCAN": 10.1, "PBEsol": 11.7, "RPBE": 11.0, "spread": 1.6}}, "in_r²SCAN": {"with_no_vacancy": {"distance_from_the_site_Å": 0.3, "neighbours": {"Ru": {"count": 8, "shortest_Å": 2.59, "mean_Å": 2.79}, "Ti": {"count": 5, "shortest_Å": 2.82, "mean_Å": 2.97}}, "charge_e": 1.31, "volume_Å³": 13.4, "moment_μB": 0.0}, "at_the_start": {"neighbours": {"Ru": {"count": 7, "shortest_Å": 2.57, "mean_Å": 2.79}, "Ti": {"count": 6, "shortest_Å": 2.86, "mean_Å": 3.1}}, "charge_e": 1.27, "volume_Å³": 14.2, "moment_μB": 0.0, "cell's_moment_μB": 1.0}, "at_the_top": {"neighbours": {"Ru": {"count": 7, "shortest_Å": 2.61, "mean_Å": 3.05}, "Ti": {"count": 7, "shortest_Å": 2.62, "mean_Å": 3.07}}, "charge_e": 1.11, "volume_Å³": 16.0, "moment_μB": 0.0, "atoms_near": "Ru -1.49 -2.15 0.08; Ti 2.19 1.43 0.11; Ru -1.26 -0.21 2.32; Ru 1.47 0.10 -2.25; Ti -0.57 -1.56 -2.36; Ti -2.93 -0.27 -0.44; Ru 0.84 1.69 2.32; Ti 1.80 -1.00 2.28; Ti -1.89 2.00 1.56; Ti -1.55 1.38 -2.46; Ru 0.48 2.70 -1.82; Ru -0.10 -2.72 2.17; Ti 0.32 3.50 0.63"}, "moving_most_across_the_top": "the guest", "at_the_end": {"neighbours": {"Ru": {"count": 6, "shortest_Å": 2.63, "mean_Å": 2.86}, "Ti": {"count": 7, "shortest_Å": 2.67, "mean_Å": 3.0}}, "charge_e": 0.99, "volume_Å³": 15.9, "moment_μB": 0.0}, "jump_Å": 2.21, "neighbours_left_behind": 6, "other_atoms_that_moved_over_1_Å": [], "band": [[0.0, 0.0], [0.1, 0.14], [0.1, 0.14], [0.4], [0.9], [1.4, 0.31], [1.7, 0.33], [2.0, 0.3], [2.2, 0.19], [2.2, 0.12]], "moved_with_spin": false, "rise_in_the_cell's_pressure_from_start_to_top_GPa": -0.45, "estimated_change_at_a_relaxed_volume_eV": {"barrier": 0.01}}}, {"hop": 4, "cell": 3, "between_sites_of": "Ti", "doubts": ["Some of these results are doubtful; see the notes after them."], "barrier_eV": {"r²SCAN": 0.5, "PBEsol": 0.49, "RPBE": 0.45}, "end_over_start_eV": {"r²SCAN": -0.01, "PBEsol": 0.03, "RPBE": 0.0}, "substitution_energy_eV": {"r²SCAN": 0.31, "PBEsol": 0.33, "RPBE": 0.29}, "binding_to_the_vacancy_eV": {"r²SCAN": -0.05, "PBEsol": -0.03, "RPBE": -0.04}, "activation_over_the_host's_own_atom_eV": {"PBEsol": -0.42, "RPBE": -0.43}, "vacancy's_formation_energy_with_no_guest_eV": {"r²SCAN": 2.28, "PBEsol": 2.26, "RPBE": 2.06}, "log10_of_the_hop's_rate_per_s": {"100 °C": {"r²SCAN": 6.1, "PBEsol": 6.3, "RPBE": 6.8, "spread": 0.7}, "400 °C": {"r²SCAN": 9.4, "PBEsol": 9.5, "RPBE": 9.8, "spread": 0.4}}, "in_r²SCAN": {"with_no_vacancy": {"distance_from_the_site_Å": 0.1, "neighbours": {"Ru": {"count": 7, "shortest_Å": 2.57, "mean_Å": 2.72}, "Ti": {"count": 6, "shortest_Å": 2.77, "mean_Å": 3.07}}, "charge_e": 1.35, "volume_Å³": 13.3, "moment_μB": 0.0}, "at_the_start": {"neighbours": {"Ru": {"count": 7, "shortest_Å": 2.62, "mean_Å": 2.72}, "Ti": {"count": 6, "shortest_Å": 2.85, "mean_Å": 3.25}}, "charge_e": 1.39, "volume_Å³": 14.0, "moment_μB": 0.0, "atoms_near": "Ru 1.66 1.68 1.15; Ru 2.45 -0.99 0.36; Ru 1.90 1.11 -1.55; Ru -0.38 2.57 -0.77; Ru -0.53 -0.70 -2.58; Ru -1.36 -1.28 1.99; Ti -2.00 -1.97 -0.51; Ru 0.42 -2.85 -0.22; Ti 0.85 0.16 2.90; Ti -2.82 0.76 0.97; Ti 2.16 -1.28 -2.25; Ti -0.33 1.77 -3.07; Ti 1.09 -2.52 2.33"}, "at_the_top": {"neighbours": {"Ru": {"count": 8, "shortest_Å": 2.55, "mean_Å": 2.99}, "Ti": {"count": 4, "shortest_Å": 2.8, "mean_Å": 2.95}}, "charge_e": 1.27, "volume_Å³": 15.3, "moment_μB": 0.0, "atoms_near": "Ru 1.88 1.72 0.01; Ru -2.26 -0.89 0.80; Ru -0.56 1.78 -1.86; Ru 2.51 -0.89 -0.55; Ti 1.48 0.27 2.36; Ti -1.53 -1.75 -1.70; Ti -2.79 1.12 -0.57; Ti 1.33 -2.45 1.29; Ru 0.70 -2.83 -1.32; Ru 1.97 0.88 -2.50; Ru -0.60 -1.23 3.04; Ru -0.97 1.55 3.09"}, "moving_most_across_the_top": "the guest", "at_the_end": {"neighbours": {"Ru": {"count": 7, "shortest_Å": 2.56, "mean_Å": 2.66}, "Ti": {"count": 5, "shortest_Å": 2.8, "mean_Å": 3.15}}, "charge_e": 1.33, "volume_Å³": 13.3, "moment_μB": 0.0}, "jump_Å": 2.48, "neighbours_left_behind": 7, "other_atoms_that_moved_over_1_Å": ["Ru 1.1"], "band": [[0.0, 0.0], [0.2, 0.06], [0.5, 0.08], [0.6, 0.28], [1.2], [1.8, 0.31], [2.4, -0.16], [2.5, -0.38], [2.5, 0.02], [2.5, 0.1]], "band's_warnings": ["neb_end_point"], "moved_with_spin": false, "rise_in_the_cell's_pressure_from_start_to_top_GPa": 0.25, "estimated_change_at_a_relaxed_volume_eV": {"barrier": 0.01}}, "notes_on_the_results": {"doubts": ["Between its ends the band dips 0.4 eV below both, so the barrier isn't that of leaving the lowest state on the way."]}}], "run_times": ["r²SCAN relaxations and elastic bands in our DFT code, for a hop into a vacancy, 4 runs (99 atoms): 27 to 46 s each on one H200.", "searches for lower electronic states, and single points in r²SCAN, PBEsol and RPBE, in our DFT code, 6 runs (99 to 100 atoms): 41 to 124 s each on one H200.", "a search for paths on the learned potential PET-MAD-S 1.6, 4 runs (99 atoms): 53 to 844 s each on 4 vCPUs (AMD EPYC).", "r²SCAN relaxations and elastic bands in our DFT code, for a hop into a vacancy, 4 runs (99 atoms): 28 to 45 s each on one H100.", "searches for lower electronic states, and single points in r²SCAN, PBEsol and RPBE, in our DFT code, 9 runs (99 to 100 atoms): 37 to 128 s each on one H100.", "r²SCAN relaxations in our DFT code, of a guest on the host's site, 4 runs (100 atoms): 203 to 271 s each on 8 vCPUs (AMD EPYC 9755).", "r²SCAN relaxation of an element's crystal in our DFT code, 3 runs (2 atoms): 12 to 15 s each on 8 vCPUs (AMD EPYC).", "PBEsol relaxation of an element's crystal in our DFT code, 3 runs (2 atoms): 8 to 10 s each on 8 vCPUs (AMD EPYC).", "RPBE relaxation of an element's crystal in our DFT code, 3 runs (2 atoms): 8 to 11 s each on 8 vCPUs (AMD EPYC)."]}